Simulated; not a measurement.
{"formula": "C10H10ClCrNO3", "space_group": "P-1", "property": "band gap", "method": {"name": "HSE06, without phonons or spin–orbit coupling, but for the values that name the coupling", "program": "dft", "known_error": ""}, "notes": ["Coordinates of k are in the reciprocal axes of the conventional cell."], "values": {"band_gap_eV": 3.27, "gap_type": "indirect, but nearly direct", "valence_top_at": "zone-boundary point k = (0, 0.5, 0)", "conduction_bottom_at": "Γ", "least_direct_gap_eV": 3.3, "least_direct_gap_at": "zone-boundary point k = (0, 0, 0.5)", "band_gap_with_spin_orbit_eV": 3.26}, "structure": {"cell": {"a": 6.54, "b": 7.843, "c": 11.403, "alpha": 106.2, "beta": 100.4, "gamma": 93.04}, "sites": [["N", "2i", 0.2055, 0.1421, 0.1578], ["H", "2i", 0.0553, 0.7035, 0.0625], ["H", "2i", 0.0867, 0.1679, 0.541], ["H", "2i", 0.1522, 0.634, 0.369], ["H", "2i", 0.2546, 0.1317, 0.9836], ["H", "2i", 0.271, 0.609, 0.9004], ["H", "2i", 0.2921, 0.076, 0.3774], ["H", "2i", 0.3295, 0.594, 0.6876], ["H", "2i", 0.3335, 0.0702, 0.1683], ["H", "2i", 0.3738, 0.7675, 0.4692], ["H", "2i", 0.3344, 0.5391, 0.4611], ["Cr", "2i", 0.393, 0.1805, 0.7689], ["C", "2i", 0.018, 0.7314, 0.9739], ["C", "2i", 0.0408, 0.1989, 0.4537], ["C", "2i", 0.0822, 0.7177, 0.7691], ["C", "2i", 0.0956, 0.1892, 0.2508], ["C", "2i", 0.1357, 0.6798, 0.8839], ["C", "2i", 0.1366, 0.7075, 0.5624], ["C", "2i", 0.1547, 0.1779, 0.0497], ["C", "2i", 0.1564, 0.1475, 0.3631], ["C", "2i", 0.1954, 0.6671, 0.6728], ["C", "2i", 0.2555, 0.6579, 0.4598], ["O", "2i", 0.1602, 0.2257, 0.7758], ["O", "2i", 0.4122, 0.0832, 0.6297], ["O", "2i", 0.4732, 0.0622, 0.8605], ["Cl", "2i", 0.4039, 0.5692, 0.1668]], "relaxed_in": "r²SCAN+rVV10", "starting_structure": "a measured one from the Crystallography Open Database"}, "ground_state": {"method": "r²SCAN+rVV10", "program": "dft", "energy_above_hull_meV_per_atom": 261, "band_gap_eV": 2.47, "magnetic_order": "none"}, "notes_on_the_results": {"notes": ["The gap with spin–orbit coupling is HSE06's, less the 0.01 eV that the coupling takes from the gap in r²SCAN on this structure.", "The remaining notes are on the crystal's structure and ground state.", "Its volume ends 7% smaller than in the measured structure from which it began. The calculation leaves out thermal and zero-point expansion."]}, "run_times": {"this_property": ["HSE06 single point with band energies (52 atoms, 24 k-points, bands at 4 k-points): 50 s on 32 vCPUs (Intel Xeon).", "r²SCAN single point, 2 runs (52 atoms): 5 s (24 k-points) and 26 s (72 k-points) on 16 vCPUs.", "r²SCAN single point with band energies, 2 runs (52 atoms, 24 k-points): 11 s (bands at 52 k-points) and 44 s (bands at 109 k-points) on 16 vCPUs.", "r²SCAN+SOC single point with band energies (52 atoms, 24 k-points, with a search for the band edges over many further k-points): 18 s on 16 vCPUs (AMD EPYC).", "Together these used 54 vCPU-minutes.", "Of these, the runs added for a study of the band edges with spin–orbit coupling (methods run: r²SCAN, r²SCAN+SOC) used 28 vCPU-minutes.", "A calculation may also rest on runs that weren't added for it."]}}